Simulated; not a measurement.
{"formula": "V12NiAl3", "space_group": "Pmmm", "property": "orbital make-up of the electronic states", "method": {"name": "r²SCAN, with Löwdin's projections of the states", "program": "our DFT code", "known_error": "In our tests on 61 crystals, our DFT code and VASP agreed within 0.05 eV on a centre and 1 point on a share nine times in ten, but another choice of orbitals often changes a share by 10 to 60% of itself, and typically moves a centre by 0.1 eV, or by 0.3 for an early metal's d and 0.7 for a metal's p."}, "notes": ["Our DFT code projects the states on free atoms' orbitals, made orthogonal by Löwdin's method, and our own script averages over energy, so counts and shares are approximate.", "A shell's centre is the mean energy of the middle 80% of its filled states, over all its element's atoms, and its marks are the means around their 10% and 90% points. Its count includes its share of the bonds, so a formally empty shell has one too.", "Energies are from the Fermi level, and states are counted down to −12 eV, or −17 for V 3d and Al 3p. A shell may have gaps between its marks, so its centre is a mean and needn't be a level. Weight in a distant band can pull a mark far out, and the centre too.", "Densities of states are of both spins, and are converged to about 5%, except beside narrow peaks and in dips. Those at the Fermi level are averaged over about 0.1 eV, so beside a steep edge they take in its tail.", "The rest of the states lies in shells that aren't named, such as most elements' outer s, or in no orbital, as between the atoms. Most metals' empty p shells aren't projected on, so their neighbours' counts and shares take in part of that weight."], "caution": "The crystal's structure or ground state is in some doubt; see the notes after the results.", "structure": {"cell": {"a": 4.711, "b": 4.742, "c": 9.552}, "sites": [["V", "2m", 0, 0.2553, 0], ["V", "2n", 0, 0.2362, 0.5], ["V", "2s", 0.5, 0, 0.1145], ["V", "2s", 0.5, 0, 0.3681], ["V", "4x", 0.2541, 0.5, 0.2436], ["Ni", "1f", 0.5, 0.5, 0], ["Al", "1h", 0.5, 0.5, 0.5], ["Al", "2q", 0, 0, 0.2485]], "relaxed_in": "r²SCAN", "starting_structure": "a calculated one from the Alexandria database"}, "values": {"filled_shells": {"V 3d": {"electrons_per_atom": 4.0, "centre_eV": -1.52, "lower_mark_eV": -3.4, "upper_mark_eV": -0.3}, "Ni 3d": {"electrons_per_atom": 8.7, "centre_eV": -2.76, "lower_mark_eV": -3.6, "upper_mark_eV": -1.4}, "Al 3p": {"electrons_per_atom": 2.6, "centre_eV": -2.69, "lower_mark_eV": -4.7, "upper_mark_eV": -0.9}}, "states_at_the_fermi_level_per_eV_per_atom": 1.19, "mean_states_per_eV_per_atom_in_ranges_from_the_fermi_level": {"−1.5 to 0 eV": 1.27, "−0.3 to 0 eV": 1.3, "0 to 0.3 eV": 1.21, "0 to 1.5 eV": 0.85}, "shares_at_the_fermi_level_percent": {"V 3d": 84, "Al 3p": 4, "Ni 3d": 2, "the rest": 9}, "states_at_the_fermi_level_per_eV_per_atom_of_its_element": {"V 3d": 1.34, "Ni 3d": 0.43, "Al 3p": 0.27}}, "ground_state": {"method": "r²SCAN", "program": "our DFT code", "energy_above_hull_meV_per_atom": 80, "magnetic_order": "ferrimagnetic", "kind_of_order_is_decided_in_this_method": false}, "notes_on_the_results": {"notes": ["Within 1.5 eV of the Fermi level the density of states, per eV and atom and averaged over about 0.1 eV, is highest (1.83) at −1.45 eV. It stays above half of that from −2.33 to −0.68 eV, which reaches beyond those 1.5 eV. Within 1.5 eV of the Fermi level it is lowest (0.50) at +0.70 eV.", "The remaining notes are on the crystal's structure and ground state.", "The magnetic order is undecided, since the lowest states are too close to rank with confidence. DFT often gives a metal weak moments that the real one lacks, so this one's may not be real."]}, "run_times": {"this_property": ["Our DFT code, r²SCAN single point with density of states (16 atoms, 256 k-points, 1,372-point k-mesh for the density of states, spin-polarised): 2.1 min on 16 vCPUs (AMD EPYC)."]}}